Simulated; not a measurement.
{"formula": "Ca3AsN", "space_group": "Pm-3m", "property": "large polarons", "method": {"name": "r²SCAN, by Fröhlich's model and Feynman's solution of it, from the band masses, the Born charges and the vibrations at Γ", "program": "dft", "known_error": "In our tests on six simple semiconductors and halides, the electrons' coupling lay within 20% of the value that follows from measurements in five (listed by Devreese, arXiv:cond-mat/0004497) and was half of it in CuCl (whose measured phonon we took from memory), and holes, edges of d or f bands and compounds of Pb, Bi or Po weren't tested."}, "notes": ["Spin–orbit coupling is left out. Where an edge is made of the levels of As, other than s levels, it can change that carrier's mass severalfold, and the other values change with the mass.", "Masses are in electron masses, at the polar phonons' energy from each band edge, and α is the Fröhlich coupling. The model leaves out short-range forces, which can trap a carrier whatever its α.", "The remaining notes are on the crystal's structure and ground state.", "A real form can lie above another if it is made at high pressure or temperature. DFT can also misrank two forms, as r²SCAN puts rutile above anatase, and hcp Co above bcc."], "caution": "Some of these results are doubtful; see the notes after them.", "values": {"electron_frohlich_coupling": 1.13, "electron_polaron_binding_meV": 42, "electron_polaron_mass_m_e": 0.43, "hole_frohlich_coupling": 1.09, "hole_polaron_binding_meV": 40, "hole_polaron_mass_m_e": 0.46, "mean_longitudinal_polar_phonon_meV": 37}, "structure": {"cell": {"a": 4.738}, "sites": [["Ca", "3c", 0, 0.5, 0.5], ["As", "1a", 0, 0, 0], ["N", "1b", 0.5, 0.5, 0.5]], "relaxed_in": "r²SCAN", "starting_structure": "a calculated one from the Materials Project"}, "ground_state": {"method": "r²SCAN", "program": "dft", "energy_above_hull_meV_per_atom": 6, "magnetic_order": "none"}, "notes_on_the_results": {"notes": ["ε∞ is 7.86 and ε₀ is 31.5, and 1/ε∞ − 1/ε₀, as a mean over directions, is 0.0956. The longitudinal polar modes that screen most lie between 18 and 59 meV. One mean stands for them only roughly.", "Electrons, at Γ: the conductivity mass is 0.35, and α uses ⟨√m⟩² = 0.35, over 2 bands. Summed over the polar modes, α is 1.13, and with a mean phonon of 37 meV the length √(ħ/2mω) is 17.3 Å. The polaron is bound by 41.8 meV, and its mass is 0.43. By direction and band, the masses run from about 0.19 to 0.79 or more, so one mass stands for them only roughly.", "Holes, at Γ: the conductivity mass is 0.38, and α uses ⟨√m⟩² = 0.32, over 3 bands. Summed over the polar modes, α is 1.09, and with a mean phonon of 37 meV the length √(ħ/2mω) is 17.9 Å. The polaron is bound by 40.4 meV, and its mass is 0.46. By direction and band, the masses run from about 0.13 to 0.47 or more, so one mass stands for them only roughly.", "With so narrow a calculated gap, ε∞ and a light band's mass can be far off, and the polarons' values with them.", "The remaining notes are on the crystal's structure and ground state.", "The crystal lies 6 meV per atom above another structure of this formula, a measured one (COD 1005009) in space group Pnma.", "At its size, the gap in r²SCAN is typically 20 to 40% too narrow, by our tests, and can be under half the real one."]}, "run_times": {"this_property": ["r²SCAN DFPT Γ-point phonons, permittivity and Born charges with their ground state (5 atoms, 256 k-points, further k-points of its own for the field's response): 37 s on 4 vCPUs (AMD EPYC).", "r²SCAN single point with band energies (5 atoms, 5×5×5 k-mesh, bands at 49 k-points): 7 s on 4 vCPUs (AMD EPYC).", "Together these used 2.9 vCPU-minutes."]}}